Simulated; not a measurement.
{"formula": "CaAlIO6", "space_group": "P-31c", "property": "electric field gradients and quadrupole couplings", "method": {"name": "r²SCAN", "program": "dft", "known_error": "In our tests on 74 crystals, 83 quadrupole couplings of various elements lay typically 10% from the measured ones, and within 25% four times in five, though small ones can be far off."}, "notes": ["The gradients are for atoms at rest. Vzz is the tensor's principal value of largest size. A coupling is the size of eQVzz/h, for the isotope's tabulated quadrupole moment Q (Stone, IAEA, INDC(NDS)-0833, 2021).", "Spin–orbit coupling is left out, which can move the gradients at and beside I. In our tests it moved some heavy elements' by next to nothing, and Bi's in Bi₂Se₃ by over half.", "The remaining notes are on the crystal's structure and ground state.", "The gap in r²SCAN is typically 20 to 30% too narrow, by our tests."], "structure": {"cell": {"a": 5, "c": 10.123}, "sites": [["Ca", "2b", 0, 0, 0], ["Al", "2c", "1/3", "2/3", 0.25], ["I", "2d", "2/3", "1/3", 0.25], ["O", "12i", 0.0041, 0.3754, 0.6463]], "relaxed_in": "r²SCAN", "starting_structure": "a calculated one from the Alexandria database"}, "values": {"sites": {"Ca": {"Vzz_1e21_V_per_m2": -1.75, "asymmetry": 0.0, "isotope": "43Ca", "quadrupole_coupling_size_MHz": 1.72, "highest_NQR_line_MHz": 0.369}, "Al": {"Vzz_1e21_V_per_m2": 0.54, "asymmetry": 0.0, "isotope": "27Al", "quadrupole_coupling_size_MHz": 1.91, "highest_NQR_line_MHz": 0.572}, "I": {"Vzz_1e21_V_per_m2": 1.57, "asymmetry": 0.0, "Vzz_axis": "along c", "isotope": "127I", "quadrupole_coupling_size_MHz": 26.1, "highest_NQR_line_MHz": 7.83}, "O": {"Vzz_1e21_V_per_m2": 13.7, "asymmetry": 0.29, "isotope": "17O", "quadrupole_coupling_size_MHz": 8.48, "highest_NQR_line_MHz": 2.5}}}, "ground_state": {"method": "r²SCAN", "program": "dft", "energy_above_hull_meV_per_atom": 0, "magnetic_order": "none"}, "notes_on_the_results": {"notes": ["By Löwdin's projections, I's p orbital along the axis of Vzz holds 0.82 electrons, and the two across it 0.82 each on average. These counts move charge from anions to cations, so they compare only between sites with like neighbours, and to about 0.03 electron. In our tests an imbalance of under 0.2 electron followed the gradient poorly."]}, "run_times": {"this_property": ["r²SCAN single point with electric field gradients (18 atoms, 256 k-points): 12 s on 4 vCPUs (Intel Xeon).", "r²SCAN single point (18 atoms, 256 k-points): 26 s on 4 vCPUs (Intel Xeon).", "Together these used 2.5 vCPU-minutes."]}}